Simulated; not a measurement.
{"formula": "(HNO3)(XeF2)", "space_group": "Pnma", "property": "band gap", "method": {"name": "HSE06, without phonons or spin–orbit coupling, but for the values that name the coupling", "program": "dft", "known_error": "In our tests on crystals of molecules or rare-gas atoms, HSE06's gap was 2 to 4.6 eV narrower than our G₀W₀'s and 3.8 narrower than one measured band gap, though 0.3 above one edge of absorption."}, "notes": ["The change that spin–orbit coupling makes to the gap is from HSE06 made self-consistent with it.", "Coordinates of k are in the reciprocal axes of the conventional cell."], "structure": {"cell": {"a": 17.206, "b": 5.517, "c": 4.696}, "sites": [["Xe", "4c", 0.0832, 0.25, 0.2192], ["N", "4c", 0.3252, 0.25, 0.1868], ["H", "4c", 0.2573, 0.25, 0.5026], ["O", "4c", 0.2673, 0.25, 0.0388], ["O", "4c", 0.3146, 0.25, 0.4751], ["O", "4c", 0.3922, 0.25, 0.1116], ["F", "4c", 0.0103, 0.25, 0.8914], ["F", "4c", 0.1612, 0.25, 0.5537]], "relaxed_in": "r²SCAN+rVV10", "starting_structure": "a measured one from the Crystallography Open Database"}, "values": {"band_gap_eV": 4.66, "gap_type": "indirect", "valence_top_at": "zone-boundary point k = (0, 0.5, 0.5)", "conduction_bottom_at": "zone-boundary point k = (0.5, 0, 0.5)", "least_direct_gap_eV": 4.72, "least_direct_gap_at": "zone-boundary point k = (0, 0, 0.5)", "band_gap_with_spin_orbit_eV": 4.58, "gap_type_with_spin_orbit": "direct, or nearly so", "least_direct_gap_with_spin_orbit_eV": 4.58}, "ground_state": {"method": "r²SCAN+rVV10", "program": "dft", "energy_above_hull_meV_per_atom": 136, "band_gap_eV": 3.27, "band_gap_with_spin_orbit_eV": 3.28, "magnetic_order": "none"}, "run_times": {"this_property": ["HSE06 single point with band energies, 2 runs (32 atoms, 12 k-points): 28 s (bands at 3 k-points) and 33 s (bands at 6 k-points) on 16 vCPUs (Intel Xeon).", "HSE06+SOC single point with band energies (32 atoms, 12 k-points, bands at 3 k-points): 95 s on 32 vCPUs (Intel Xeon).", "Together these used 67 vCPU-minutes."]}}